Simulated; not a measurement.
{"formula": "KSr2Cd2Sb3", "space_group": "Pnma", "property": "Bader charges", "method": {"name": "r²SCAN+rVV10, with Bader's analysis of the density", "program": "our DFT code", "known_error": "In our tests on over 100 crystals, our DFT code's and VASP's mean charges of an element differed by 0.01 e in the median, and by about 0.3 e at most, in perchlorates, where our DFT code's match a calculation with all the electrons."}, "notes": ["Sites are numbered by element in the order of the structure's list, and are given only where an element's atoms differ by 0.05 e or more.", "A Bader charge is not an oxidation state: in a salt it's usually smaller, and in an alloy it also counts how the atoms share the space.", "Our own script averages the atoms' charges, and gives any maximum of the density on a bond between two like atoms of a non-metal or metalloid to those atoms.", "The values leave out spin–orbit coupling.", "The remaining notes are on the crystal's structure and ground state.", "The ground state's band edges weren't searched for again with spin–orbit coupling, so its gap with that may be too wide. The ground state's two gaps alone don't show whether spin–orbit coupling has inverted the bands.", "With spin–orbit coupling a gap in r²SCAN+rVV10 is usually too narrow, unless the bands are inverted, so it needn't be nearer the real one than the gap without."], "caution": "The crystal's structure or ground state is in some doubt; see the notes after the results.", "structure": {"cell": {"a": 12.703, "b": 4.841, "c": 16.355}, "sites": [["K", "4c", 0.0923, 0.25, 0.0481], ["Sr", "4c", 0.1344, 0.25, 0.7823], ["Sr", "4c", 0.399, 0.25, 0.9251], ["Cd", "4c", 0.1308, 0.25, 0.2821], ["Cd", "4c", 0.1994, 0.25, 0.5779], ["Sb", "4c", 0.29, 0.25, 0.416], ["Sb", "4c", 0.3758, 0.25, 0.6928], ["Sb", "4c", 0.4202, 0.25, 0.1287]], "relaxed_in": "r²SCAN+rVV10", "starting_structure": "a calculated one from the Materials Project"}, "values": {"mean_charges_e": {"K": 0.76, "Sr": 1.41, "Cd": 0.15, "Sb": -1.29}, "charges_of_unlike_sites_e": {"Sb1": -1.42, "Sb2": -1.11, "Sb3": -1.32}, "mean_basin_volumes_Å3": {"K": 22.5, "Sr": 20.9, "Cd": 25.0, "Sb": 45.8}}, "ground_state": {"method": "r²SCAN+rVV10", "program": "our DFT code", "energy_above_hull_meV_per_atom": 0, "magnetic_order": "none"}, "notes_on_the_results": {"notes": ["The remaining notes are on the crystal's structure and ground state.", "In r²SCAN+rVV10, a gap as narrow as this crystal's is often half the real one, or less."]}, "run_times": {"this_property": ["Our DFT code, r²SCAN+rVV10 single point with Bader charges (32 atoms, 48 k-points): 54 s on 16 vCPUs (AMD EPYC)."]}}